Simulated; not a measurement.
{"formula": "YAuS2", "space_group": "R-3m", "property": "spin–orbit splittings at the band edges", "method": {"name": "r²SCAN with spin–orbit coupling", "program": "dft", "known_error": "In our tests on 11 semiconductors with no atom heavier than tellurium, r²SCAN's split-off energies were typically 5% under the measured ones (in Carrier and Wei, arXiv:cond-mat/0403409), while its gaps are usually too narrow, and its spin splittings have had only one test against measurement (Sakano et al., arXiv:1205.3005)."}, "notes": ["The bands, and so the gap, were made self-consistent with spin–orbit coupling, with no atom moved.", "The crystal has an inversion, which with time reversal keeps every level twofold, so no band's spins are split.", "Coordinates of k are in the reciprocal axes of the conventional cell.", "The remaining notes are on the crystal's structure and ground state.", "The gap in r²SCAN+rVV10 is typically 20 to 30% too narrow, by our tests.", "With spin–orbit coupling a gap in r²SCAN+rVV10 is usually too narrow, so it needn't be nearer the real one than the gap without."], "caution": "The crystal's structure or ground state is in some doubt; see the notes after the results.", "values": {"r²SCAN_gap_without_the_coupling_eV": 2.09, "r²SCAN_gap_with_the_coupling_eV": 1.91, "valence_top_at": "zone-boundary point k = (0, 0, 1.5)", "conduction_bottom_at": "near k = (0.4, 0, 1.47)", "valence_spin_splitting_meV": 0, "valence_spin_splitting_coefficient_α_eV_Å": 0, "conduction_spin_splitting_meV": 0, "conduction_spin_splitting_coefficient_α_eV_Å": 0}, "structure": {"cell": {"a": 4.06, "c": 22.081}, "sites": [["Y", "3a", 0, 0, 0], ["Au", "3b", 0, 0, 0.5], ["S", "6c", 0, 0, 0.3968]], "relaxed_in": "r²SCAN+rVV10", "starting_structure": "a calculated one from the Alexandria database"}, "ground_state": {"method": "r²SCAN+rVV10", "program": "dft", "energy_above_hull_meV_per_atom": 78, "magnetic_order": "none"}, "notes_on_the_results": {"notes": ["Without the coupling, neither edge is a threefold level that lies clear of the other bands, so no split-off energy is given.", "The remaining notes are on the crystal's structure and ground state.", "Another structure of this formula, one built by analogy with a form of YCuS₂, in space group Pnma, lies 37 meV per atom below the crystal."]}, "run_times": {"this_property": ["r²SCAN single point, 2 runs (4 atoms): 4 s (100 k-points) and 7 s (400 k-points) on 4 vCPUs (AMD EPYC).", "r²SCAN single point with band energies, 3 runs (4 atoms, 100 k-points): from 5 s (bands at 18 k-points) to 6 s (bands at 38 k-points) on 4 vCPUs (AMD EPYC), summing to 17 s.", "r²SCAN+SOC single point with band energies (4 atoms, 100 k-points, with a search for the band edges over many further k-points): 6 s on 16 vCPUs (AMD EPYC).", "Together these used 3.5 vCPU-minutes."]}}